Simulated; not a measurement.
{"formula": "C5H4BrNO", "space_group": "Pna2_1", "property": "electric field gradients and quadrupole couplings", "method": {"name": "r²SCAN+rVV10", "program": "dft", "known_error": "In our tests on 74 crystals, 83 quadrupole couplings of various elements lay typically 10% from the measured ones, and within 25% four times in five, though small ones can be far off."}, "notes": ["The gradients are for atoms at rest. Vzz is the tensor's principal value of largest size. A coupling is the size of eQVzz/h, for the isotope's tabulated quadrupole moment Q (Stone, IAEA, INDC(NDS)-0833, 2021). A site's number counts its element's sites in the structure's order.", "Our tests had no ²H, and no ¹⁴N in a molecule. Where water or a CH₃, NH₃ or NH₄ group turns, a measured coupling is an average, and can be far smaller.", "The remaining notes are on the crystal's structure and ground state.", "In a crystal of molecules, the gap in r²SCAN+rVV10 was typically 35 to 45% narrower than by G₀W₀ in our tests."], "structure": {"cell": {"a": 11.43, "b": 12.667, "c": 3.832}, "sites": [["C", "4a", 0.0586, 0.1108, 0], ["C", "4a", 0.1104, 0.2669, 0.259], ["C", "4a", 0.1745, 0.0858, 0.9348], ["C", "4a", 0.2305, 0.2499, 0.2077], ["C", "4a", 0.2391, 0.656, 0.5385], ["H", "4a", -0.0132, 0.0599, 0.923], ["H", "4a", 0.1093, 0.8004, 0.7591], ["H", "4a", 0.1475, 0.6392, 0.4898], ["H", "4a", 0.1975, 0.0122, 0.8078], ["O", "4a", 0.193, 0.8207, 0.8212], ["N", "4a", 0.0283, 0.2007, 0.1607], ["Br", "4a", 0.0613, 0.3943, 0.4776]], "relaxed_in": "r²SCAN+rVV10", "starting_structure": "a measured one from the Crystallography Open Database"}, "values": {"sites": {"C1": {"Vzz_1e21_V_per_m2": -2.25, "asymmetry": 0.68}, "C2": {"Vzz_1e21_V_per_m2": 2.31, "asymmetry": 0.75}, "C3": {"Vzz_1e21_V_per_m2": 3.19, "asymmetry": 0.1}, "C4": {"Vzz_1e21_V_per_m2": -2.76, "asymmetry": 0.29}, "C5": {"Vzz_1e21_V_per_m2": 2.68, "asymmetry": 0.27}, "H1": {"Vzz_1e21_V_per_m2": 2.82, "asymmetry": 0.09, "isotope": "2H", "quadrupole_coupling_size_MHz": 0.195, "highest_NQR_line_MHz": 0.151}, "H2": {"Vzz_1e21_V_per_m2": 2.08, "asymmetry": 0.19, "isotope": "2H", "quadrupole_coupling_size_MHz": 0.143, "highest_NQR_line_MHz": 0.114}, "H3": {"Vzz_1e21_V_per_m2": 2.83, "asymmetry": 0.07, "isotope": "2H", "quadrupole_coupling_size_MHz": 0.195, "highest_NQR_line_MHz": 0.15}, "H4": {"Vzz_1e21_V_per_m2": 2.79, "asymmetry": 0.07, "isotope": "2H", "quadrupole_coupling_size_MHz": 0.193, "highest_NQR_line_MHz": 0.148}, "O": {"Vzz_1e21_V_per_m2": 14.5, "asymmetry": 0.43, "isotope": "17O", "quadrupole_coupling_size_MHz": 8.96, "highest_NQR_line_MHz": 2.6}, "N": {"Vzz_1e21_V_per_m2": -7.99, "asymmetry": 0.07, "isotope": "14N", "quadrupole_coupling_size_MHz": 3.95, "highest_NQR_line_MHz": 3.03}, "Br": {"Vzz_1e21_V_per_m2": 73.5, "asymmetry": 0.13, "Vzz_axis": "towards a neighbouring C", "isotope": "79Br", "quadrupole_coupling_size_MHz": 549, "highest_NQR_line_MHz": 275}}}, "ground_state": {"method": "r²SCAN+rVV10", "program": "dft", "energy_above_hull_meV_per_atom": 320, "magnetic_order": "none"}, "notes_on_the_results": {"notes": ["Among the atoms of Br, Vzz lies along 4 different directions.", "By Löwdin's projections, Br's p orbital along the axis of Vzz holds 1.21 electrons, and the two across it 1.93 each on average. These counts move charge from anions to cations, so they compare only between sites with like neighbours, and to about 0.03 electron. In our tests such counts followed large changes of a gradient, but not always those of about 10%."]}, "run_times": {"this_property": ["r²SCAN+rVV10 single point with electric field gradients (48 atoms, 84 k-points): 18 s on 16 vCPUs (AMD EPYC).", "r²SCAN+rVV10 single point (48 atoms, 84 k-points): 28 s on 16 vCPUs (AMD EPYC).", "Together these used 12 vCPU-minutes."]}}